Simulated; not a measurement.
{"formula": "RbCaF3", "space_group": "Pm-3m", "property": "the elastic constants, and the bulk, shear and Young's moduli", "method": {"name": "small strains, starting from the crystal as relaxed in revTPSS", "program": "VASP 6.6.1", "run_in": "revTPSS", "as_run": ["VASP strained the relaxed crystal, in revTPSS."], "in_general": "The cell is strained slightly along each independent direction, its atoms are relaxed, and the elastic constants are read from the stresses, in the ground state's own method and magnetic order. The moduli are Hill's means for a dense polycrystal at 0 K. They say how a perfect crystal gives at first, and nothing of when it yields or breaks. Our DFT code, VASP or ABINIT gives the forces and stresses, and our own scripts fit the constants to them. Outside our DFT code they also relax the atoms, and they correct VASP's stress for its cutoff."}, "notes": ["VASP strained the relaxed crystal, in revTPSS."], "values": {"bulk_modulus_in_GPa": 48, "shear_modulus_in_GPa": 27, "Young's_modulus_in_GPa": 69}, "structure": {"cell": {"a": 4.485}, "sites": [["Rb", "1a", 0, 0, 0], ["Ca", "1b", 0.5, 0.5, 0.5], ["F", "3c", 0, 0.5, 0.5]], "relaxed_in": "revTPSS", "starting_structure": "a measured one from the Crystallography Open Database"}, "notes_on_the_results": {"notes": ["Elastic constants in GPa (atoms relaxed under strains of about 1%): C₁₁ = 106, C₁₂ = 19.0, C₄₄ = 19.8.", "A polycrystal, by Hill's mean: bulk modulus 48.1 GPa, shear modulus 27.3 GPa, Young's modulus 69.0 GPa, Poisson's ratio 0.26."]}, "run_times": {"this_calculation": ["The learned potential PET-OMat, finite-difference Hessian to precondition DFT's relaxation, 2 runs (5 atoms): 1 s each on 4 vCPUs (Intel Xeon).", "VASP, revTPSS relaxation in a fixed cell for the elastic constants, 2 runs (5 atoms, 256 k-points, 1 step): 89 to 94 s each on 4 vCPUs (AMD EPYC).", "Together these used 12 vCPU-minutes."]}}